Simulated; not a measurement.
{"formula": "Sn4Te3Se", "space_group": "Cmmm", "property": "orbital make-up of the electronic states", "method": {"name": "r²SCAN+rVV10, with Löwdin's projections of the states", "program": "our DFT code", "known_error": "In our tests on 61 crystals, our DFT code and VASP agreed within 0.05 eV on a centre and 1 point on a share nine times in ten, but another choice of orbitals often changes a share by 10 to 60% of itself, and typically moves a centre by 0.1 eV, or by 0.3 for an early metal's d and 0.7 for a metal's p."}, "notes": ["Our DFT code projects the states on free atoms' orbitals, made orthogonal by Löwdin's method, and our own script averages over energy, so counts and shares are approximate.", "A shell's centre is the mean energy of the middle 80% of its filled states, over all its element's atoms, and its marks are the means around their 10% and 90% points. Its count includes its share of the bonds, so a formally empty shell has one too.", "Energies are from the Fermi level, and states are counted down to −17 eV. A shell may have gaps between its marks, so its centre is a mean and needn't be a level. Weight in a distant band can pull a mark far out, and the centre too.", "Densities of states are of both spins, and are converged to about 5%, except beside narrow peaks and in dips. Those at the Fermi level are averaged over about 0.1 eV, so beside a steep edge they take in its tail.", "The rest of the states lies in shells that aren't named, such as most elements' outer s, or in no orbital, as between the atoms.", "These states are calculated without spin–orbit coupling, which would split Se 4p, Sn 5p and Te 5p."], "caution": "The crystal's structure or ground state is in some doubt; see the notes after the results.", "values": {"filled_shells": {"Sn 5s": {"electrons_per_atom": 1.9, "centre_eV": -6.66, "lower_mark_eV": -9.6, "upper_mark_eV": -1.4}, "Sn 5p": {"electrons_per_atom": 1.9, "centre_eV": null, "lower_mark_eV": null, "upper_mark_eV": -1.6}, "Te 5s": {"electrons_per_atom": 1.8, "centre_eV": -11.88, "lower_mark_eV": -12.7, "upper_mark_eV": -7.9}, "Te 5p": {"electrons_per_atom": 4.3, "centre_eV": -3.4, "lower_mark_eV": -7.0, "upper_mark_eV": -1.3}, "Se 4p": {"electrons_per_atom": 4.5, "centre_eV": -3.53, "lower_mark_eV": -6.7, "upper_mark_eV": -1.5}}, "states_at_the_fermi_level_per_eV_per_atom": 0.011, "mean_states_per_eV_per_atom_in_ranges_from_the_fermi_level": {"−1.5 to 0 eV": 0.32, "−0.3 to 0 eV": 0.005, "0 to 0.3 eV": 0.039, "0 to 1.5 eV": 0.5}, "shares_at_the_fermi_level_percent": {"Sn 5p": 58, "Te 5p": 11, "Te 5s": 8, "Sn 5s": 8, "Se 4p": 5, "the rest": 10}, "states_at_the_fermi_level_per_eV_per_atom_of_its_element": {"Sn 5s": 0.002, "Sn 5p": 0.013, "Te 5s": 0.002, "Te 5p": 0.003, "Se 4p": 0.004}}, "structure": {"cell": {"a": 8.828, "b": 12.493, "c": 4.419}, "sites": [["Sn", "4g", 0.239, 0, 0], ["Sn", "4j", 0, 0.2441, 0.5], ["Te", "2c", 0.5, 0, 0.5], ["Te", "4e", 0.25, 0.25, 0], ["Se", "2d", 0, 0, 0.5]], "relaxed_in": "r²SCAN+rVV10", "starting_structure": "a calculated one from the Alexandria database"}, "ground_state": {"method": "r²SCAN+rVV10", "program": "our DFT code", "energy_above_hull_meV_per_atom": 23, "magnetic_order": "none"}, "notes_on_the_results": {"notes": ["Part of Sn 5p lies far down, among the s bands, which pull its lower mark down to −11.4 eV, and can pull its centre too, which comes out at −4.34 eV, so neither is given as a value.", "Within 1.5 eV of the Fermi level the density of states, per eV and atom and averaged over about 0.1 eV, is highest (0.78) at +0.70 eV. Within 1.5 eV of the Fermi level it is lowest (0.003) at −0.10 eV.", "The remaining notes are on the crystal's structure and ground state.", "The ground state's bands, in r²SCAN+rVV10, touch or overlap only slightly, and that functional can close a real gap."]}, "run_times": {"this_property": ["Our DFT code, r²SCAN+rVV10 single point with density of states (8 atoms, 200 k-points, 1,215-point k-mesh for the density of states): 28 s on 16 vCPUs (AMD EPYC)."]}}